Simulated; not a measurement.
{"series": "A free film of ZrO2 with faces that come from the fluorite cube's {110}, 8 layers of cations thick, at its crystal's own lattice, with 1 × (3 O replaced by 2 N) on each face of the cell", "what_changes": "the phase and its face", "about": "These values are gathered from the members' own records, and the series may have further members that aren't given here. A pair of members is compared in the methods that have both. The methods disagree on it if two put it in opposite orders, each by more than any stated margin, and it's otherwise too close to tell if one is within that margin. Signs are counted likewise. A percentage is null where the mean size is within the margin. Agreement between methods doesn't show that they're right.", "quantities": [{"quantity": "the mean surface energy of its two faces, against free NH3 and H2O at 0 K, in J/m²", "methods_and_checks": ["Single points, in VASP unless another code is named, on r²SCAN+rVV10 structures that the learned potential PET-MAD searched, at 0 K with static nuclei. One-shot HSE06 is HSE06's energy and levels on r²SCAN+rVV10's orbitals, without self-consistency. It hasn't been checked against measurements. A search with twice the effort, from another seed, found a lower form, by over 0.02 J/m², in 3 of 34 films with an ending or moved ions that keep their phase. The largest gain was 0.09 J/m², or 8% of their mean surface energy. The records give the forms so found, but a film with no such start may have missed as much."], "members": [{"member": "monoclinic (P2₁/c), (-101)", "r²SCAN+rVV10": 3.757, "r²SCAN": 3.489, "PBEsol": 3.169, "LDA": 3.586, "one-shot HSE06": 3.16, "HSE06": 3.163}, {"member": "monoclinic (P2₁/c), (011)", "r²SCAN+rVV10": 3.856, "r²SCAN": 3.6, "PBEsol": 3.291, "LDA": 3.674, "one-shot HSE06": 3.319, "HSE06": 3.321}, {"member": "monoclinic (P2₁/c), (110)", "r²SCAN+rVV10": 3.793, "r²SCAN": 3.525, "PBEsol": 3.22, "LDA": 3.627, "one-shot HSE06": 3.232, "HSE06": 3.234}, {"member": "polar orthorhombic (Pca2₁), (011)", "note": "Its faces have over 11 μC/cm² of uncancelled charge. The bare film that its change counts from is only metastable, 0.37 J/m² over one that has left the phase, in r²SCAN+rVV10."}, {"member": "polar orthorhombic (Pca2₁), (101)", "note": "It has left its phase, as it was cut. The bare film that its change counts from is only metastable, 0.24 J/m² over one that has left the phase, in r²SCAN+rVV10."}, {"member": "polar orthorhombic (Pca2₁), (110)", "r²SCAN+rVV10": 3.861, "r²SCAN": 3.581, "PBEsol": 3.259, "LDA": 3.659, "one-shot HSE06": 3.275, "HSE06": 3.277}, {"member": "tetragonal (P4₂/nmc), (100)", "note": "A film that we count as having left this phase is 0.07 J/m² lower in r²SCAN+rVV10.", "r²SCAN+rVV10": 3.73, "r²SCAN": 3.438, "PBEsol": 3.123, "LDA": 3.559, "one-shot HSE06": 3.119, "HSE06": 3.123}, {"member": "tetragonal (P4₂/nmc), (112)", "note": "A film that we count as having left this phase is 0.08 J/m² lower in r²SCAN+rVV10. The bare film that its change counts from is only metastable, 0.11 J/m² over one that has left the phase, in r²SCAN+rVV10.", "r²SCAN+rVV10": 3.84, "r²SCAN": 3.554, "PBEsol": 3.245, "LDA": 3.67, "one-shot HSE06": 3.246, "HSE06": 3.252}], "agreement": {"margin": 0.02, "all methods": {"on_each_member's_sign": {"agree": 6, "disagree": 0}, "on_each_pair's_order": {"agree": 11, "disagree": 0, "too_close_to_tell": 4}}, "r²SCAN against r²SCAN+rVV10": {"on_each_member's_sign": {"agree": 6, "disagree": 0}, "on_each_pair's_order": {"agree": 13, "disagree": 0, "too_close_to_tell": 2}, "mean_difference": -0.275, "mean_absolute_difference_as_percent_of_the_mean_size": 7.2, "mean_absolute_difference_in_changes_between_members_as_percent_of_their_mean_size": 24.6}, "PBEsol against r²SCAN+rVV10": {"on_each_member's_sign": {"agree": 6, "disagree": 0}, "on_each_pair's_order": {"agree": 12, "disagree": 0, "too_close_to_tell": 3}, "mean_difference": -0.588, "mean_absolute_difference_as_percent_of_the_mean_size": 15.5, "mean_absolute_difference_in_changes_between_members_as_percent_of_their_mean_size": 30.4}, "LDA against r²SCAN+rVV10": {"on_each_member's_sign": {"agree": 6, "disagree": 0}, "on_each_pair's_order": {"agree": 12, "disagree": 0, "too_close_to_tell": 3}, "mean_difference": -0.177, "mean_absolute_difference_as_percent_of_the_mean_size": 4.7, "mean_absolute_difference_in_changes_between_members_as_percent_of_their_mean_size": 21.6}, "one-shot HSE06 against r²SCAN+rVV10": {"on_each_member's_sign": {"agree": 6, "disagree": 0}, "on_each_pair's_order": {"agree": 12, "disagree": 0, "too_close_to_tell": 3}, "mean_difference": -0.581, "mean_absolute_difference_as_percent_of_the_mean_size": 15.3, "mean_absolute_difference_in_changes_between_members_as_percent_of_their_mean_size": 48.6}, "HSE06 against r²SCAN+rVV10": {"on_each_member's_sign": {"agree": 6, "disagree": 0}, "on_each_pair's_order": {"agree": 12, "disagree": 0, "too_close_to_tell": 3}, "mean_difference": -0.578, "mean_absolute_difference_as_percent_of_the_mean_size": 15.2, "mean_absolute_difference_in_changes_between_members_as_percent_of_their_mean_size": 46.9}}}, {"quantity": "the film's energy over the compound's usual crystal, against free NH3 and H2O at 0 K, in meV per cation", "methods_and_checks": ["Single points, in VASP unless another code is named, on r²SCAN+rVV10 structures that the learned potential PET-MAD searched, at 0 K with static nuclei. One-shot HSE06 is HSE06's energy and levels on r²SCAN+rVV10's orbitals, without self-consistency. It hasn't been checked against measurements. A search with twice the effort, from another seed, found a lower form, by over 0.02 J/m², in 3 of 34 films with an ending or moved ions that keep their phase. The largest gain was 0.09 J/m², or 8% of their mean surface energy. The records give the forms so found, but a film with no such start may have missed as much."], "members": [{"member": "monoclinic (P2₁/c), (-101)", "r²SCAN+rVV10": 1037.1, "r²SCAN": 963.0, "PBEsol": 874.6, "LDA": 989.7, "one-shot HSE06": 872.3, "HSE06": 872.9}, {"member": "monoclinic (P2₁/c), (011)", "r²SCAN+rVV10": 1141.2, "r²SCAN": 1065.5, "PBEsol": 974.1, "LDA": 1087.2, "one-shot HSE06": 982.2, "HSE06": 982.9}, {"member": "monoclinic (P2₁/c), (110)", "r²SCAN+rVV10": 1140.3, "r²SCAN": 1059.7, "PBEsol": 968.0, "LDA": 1090.5, "one-shot HSE06": 971.7, "HSE06": 972.3}, {"member": "polar orthorhombic (Pca2₁), (011)", "note": "Its faces have over 11 μC/cm² of uncancelled charge. The bare film that its change counts from is only metastable, 0.37 J/m² over one that has left the phase, in r²SCAN+rVV10.", "r²SCAN+rVV10": 1133.4, "r²SCAN": 1062.5, "PBEsol": 977.5, "LDA": 1093.7, "one-shot HSE06": 983.4, "HSE06": 984.1}, {"member": "polar orthorhombic (Pca2₁), (101)", "note": "It has left its phase, as it was cut. The bare film that its change counts from is only metastable, 0.24 J/m² over one that has left the phase, in r²SCAN+rVV10.", "r²SCAN+rVV10": 1165.1, "r²SCAN": 1090.3, "PBEsol": 1012.4, "LDA": 1135.2, "one-shot HSE06": 1009.8, "HSE06": 1011.2}, {"member": "polar orthorhombic (Pca2₁), (110)", "r²SCAN+rVV10": 1154.4, "r²SCAN": 1088.4, "PBEsol": 997.5, "LDA": 1101.1, "one-shot HSE06": 1012.0, "HSE06": 1012.8}, {"member": "tetragonal (P4₂/nmc), (100)", "note": "A film that we count as having left this phase is 0.07 J/m² lower in r²SCAN+rVV10.", "r²SCAN+rVV10": 1149.7, "r²SCAN": 1083.4, "PBEsol": 990.4, "LDA": 1093.7, "one-shot HSE06": 1007.1, "HSE06": 1006.9}, {"member": "tetragonal (P4₂/nmc), (112)", "note": "A film that we count as having left this phase is 0.08 J/m² lower in r²SCAN+rVV10. The bare film that its change counts from is only metastable, 0.11 J/m² over one that has left the phase, in r²SCAN+rVV10.", "r²SCAN+rVV10": 1168.8, "r²SCAN": 1105.2, "PBEsol": 1015.1, "LDA": 1113.7, "one-shot HSE06": 1033.2, "HSE06": 1033.6}], "agreement": {"margin": 3.0, "all methods": {"on_each_member's_sign": {"agree": 8, "disagree": 0}, "on_each_pair's_order": {"agree": 21, "disagree": 4, "too_close_to_tell": 3}}, "r²SCAN against r²SCAN+rVV10": {"on_each_member's_sign": {"agree": 8, "disagree": 0}, "on_each_pair's_order": {"agree": 24, "disagree": 0, "too_close_to_tell": 4}, "mean_difference": -71.5, "mean_absolute_difference_as_percent_of_the_mean_size": 6.3, "mean_absolute_difference_in_changes_between_members_as_percent_of_their_mean_size": 17.3}, "PBEsol against r²SCAN+rVV10": {"on_each_member's_sign": {"agree": 8, "disagree": 0}, "on_each_pair's_order": {"agree": 24, "disagree": 2, "too_close_to_tell": 2}, "mean_difference": -160.0, "mean_absolute_difference_as_percent_of_the_mean_size": 14.1, "mean_absolute_difference_in_changes_between_members_as_percent_of_their_mean_size": 20.0}, "LDA against r²SCAN+rVV10": {"on_each_member's_sign": {"agree": 8, "disagree": 0}, "on_each_pair's_order": {"agree": 23, "disagree": 3, "too_close_to_tell": 2}, "mean_difference": -48.1, "mean_absolute_difference_as_percent_of_the_mean_size": 4.2, "mean_absolute_difference_in_changes_between_members_as_percent_of_their_mean_size": 25.0}, "one-shot HSE06 against r²SCAN+rVV10": {"on_each_member's_sign": {"agree": 8, "disagree": 0}, "on_each_pair's_order": {"agree": 23, "disagree": 1, "too_close_to_tell": 4}, "mean_difference": -152.0, "mean_absolute_difference_as_percent_of_the_mean_size": 13.4, "mean_absolute_difference_in_changes_between_members_as_percent_of_their_mean_size": 35.1}, "HSE06 against r²SCAN+rVV10": {"on_each_member's_sign": {"agree": 8, "disagree": 0}, "on_each_pair's_order": {"agree": 24, "disagree": 1, "too_close_to_tell": 3}, "mean_difference": -152.0, "mean_absolute_difference_as_percent_of_the_mean_size": 13.3, "mean_absolute_difference_in_changes_between_members_as_percent_of_their_mean_size": 34.8}}}, {"quantity": "the film's gap, in eV", "methods_and_checks": ["Single points, in VASP unless another code is named, on r²SCAN+rVV10 structures that the learned potential PET-MAD searched, at 0 K with static nuclei. One-shot HSE06 is HSE06's energy and levels on r²SCAN+rVV10's orbitals, without self-consistency. The crystals' ionisation energies in HSE06, one-shot or self-consistent, against 9 from photoemission on oxides and GaN: 7% off on average (our mark is 10%), and 3 are too large in size; the changes between them are 71% off (mark 50%), and 24 of 27 go the right way. This missed our marks. A search with twice the effort, from another seed, found a lower form, by over 0.02 J/m², in 3 of 34 films with an ending or moved ions that keep their phase. The largest gain was 0.09 J/m², or 8% of their mean surface energy. The records give the forms so found, but a film with no such start may have missed as much. One-shot gaps are wider than self-consistent ones by 10% in TiO2, 32% in CeO2, and within 5% of them in our other compounds that had both."], "members": [{"member": "monoclinic (P2₁/c), (-101)", "r²SCAN+rVV10": 3.79, "one-shot HSE06": 4.81, "HSE06": 4.76}, {"member": "monoclinic (P2₁/c), (011)", "r²SCAN+rVV10": 3.83, "one-shot HSE06": 4.74, "HSE06": 4.6}, {"member": "monoclinic (P2₁/c), (110)", "r²SCAN+rVV10": 3.25, "one-shot HSE06": 4.16, "HSE06": 4.1}, {"member": "polar orthorhombic (Pca2₁), (011)", "note": "Its faces have over 11 μC/cm² of uncancelled charge. The bare film that its change counts from is only metastable, 0.37 J/m² over one that has left the phase, in r²SCAN+rVV10.", "r²SCAN+rVV10": 2.52, "one-shot HSE06": 3.46, "HSE06": 3.34}, {"member": "polar orthorhombic (Pca2₁), (101)", "note": "It has left its phase, as it was cut. The bare film that its change counts from is only metastable, 0.24 J/m² over one that has left the phase, in r²SCAN+rVV10.", "r²SCAN+rVV10": 3.82, "one-shot HSE06": 4.84, "HSE06": 4.7}, {"member": "polar orthorhombic (Pca2₁), (110)", "r²SCAN+rVV10": 3.87, "one-shot HSE06": 4.71, "HSE06": 4.58}, {"member": "tetragonal (P4₂/nmc), (100)", "note": "A film that we count as having left this phase is 0.07 J/m² lower in r²SCAN+rVV10.", "r²SCAN+rVV10": 3.64, "one-shot HSE06": 4.68, "HSE06": 4.61}, {"member": "tetragonal (P4₂/nmc), (112)", "note": "A film that we count as having left this phase is 0.08 J/m² lower in r²SCAN+rVV10. The bare film that its change counts from is only metastable, 0.11 J/m² over one that has left the phase, in r²SCAN+rVV10.", "r²SCAN+rVV10": 3.66, "one-shot HSE06": 4.59, "HSE06": 4.52}], "agreement": {"margin": 0.05, "all methods": {"on_each_member's_sign": {"agree": 8, "disagree": 0}, "on_each_pair's_order": {"agree": 19, "disagree": 1, "too_close_to_tell": 8}}, "one-shot HSE06 against r²SCAN+rVV10": {"on_each_member's_sign": {"agree": 8, "disagree": 0}, "on_each_pair's_order": {"agree": 20, "disagree": 1, "too_close_to_tell": 7}, "mean_difference": 0.951, "mean_absolute_difference_as_percent_of_the_mean_size": 26.8, "mean_absolute_difference_in_changes_between_members_as_percent_of_their_mean_size": 17.6}, "HSE06 against r²SCAN+rVV10": {"on_each_member's_sign": {"agree": 8, "disagree": 0}, "on_each_pair's_order": {"agree": 19, "disagree": 1, "too_close_to_tell": 8}, "mean_difference": 0.854, "mean_absolute_difference_as_percent_of_the_mean_size": 24.1, "mean_absolute_difference_in_changes_between_members_as_percent_of_their_mean_size": 23.1}}}, {"quantity": "the crystal's ionisation energy through the film's faces, as their mean, in eV", "methods_and_checks": ["Single points, in VASP unless another code is named, on r²SCAN+rVV10 structures that the learned potential PET-MAD searched, at 0 K with static nuclei. One-shot HSE06 is HSE06's energy and levels on r²SCAN+rVV10's orbitals, without self-consistency. The crystals' ionisation energies in HSE06, one-shot or self-consistent, against 9 from photoemission on oxides and GaN: 7% off on average (our mark is 10%), and 3 are too large in size; the changes between them are 71% off (mark 50%), and 24 of 27 go the right way. This missed our marks. A search with twice the effort, from another seed, found a lower form, by over 0.02 J/m², in 3 of 34 films with an ending or moved ions that keep their phase. The largest gain was 0.09 J/m², or 8% of their mean surface energy. The records give the forms so found, but a film with no such start may have missed as much. One-shot gaps are wider than self-consistent ones by 10% in TiO2, 32% in CeO2, and within 5% of them in our other compounds that had both."], "members": [{"member": "monoclinic (P2₁/c), (-101)", "r²SCAN+rVV10": 6.91, "one-shot HSE06": 7.65, "HSE06": 7.6}, {"member": "monoclinic (P2₁/c), (011)", "r²SCAN+rVV10": 5.32, "one-shot HSE06": 6.05, "HSE06": 5.88}, {"member": "monoclinic (P2₁/c), (110)", "r²SCAN+rVV10": 5.89, "one-shot HSE06": 6.62, "HSE06": 6.5}, {"member": "polar orthorhombic (Pca2₁), (011)", "note": "Its faces have over 11 μC/cm² of uncancelled charge. The bare film that its change counts from is only metastable, 0.37 J/m² over one that has left the phase, in r²SCAN+rVV10."}, {"member": "polar orthorhombic (Pca2₁), (101)", "note": "It has left its phase, as it was cut. The bare film that its change counts from is only metastable, 0.24 J/m² over one that has left the phase, in r²SCAN+rVV10."}, {"member": "polar orthorhombic (Pca2₁), (110)", "r²SCAN+rVV10": 5.56, "one-shot HSE06": 6.31, "HSE06": 6.17}, {"member": "tetragonal (P4₂/nmc), (100)", "note": "A film that we count as having left this phase is 0.07 J/m² lower in r²SCAN+rVV10.", "r²SCAN+rVV10": 6.42, "one-shot HSE06": 7.14, "HSE06": 7.03}, {"member": "tetragonal (P4₂/nmc), (112)", "note": "A film that we count as having left this phase is 0.08 J/m² lower in r²SCAN+rVV10. The bare film that its change counts from is only metastable, 0.11 J/m² over one that has left the phase, in r²SCAN+rVV10.", "r²SCAN+rVV10": 6.03, "one-shot HSE06": 6.76, "HSE06": 6.63}], "agreement": {"margin": 0.05, "all methods": {"on_each_member's_sign": {"agree": 6, "disagree": 0}, "on_each_pair's_order": {"agree": 15, "disagree": 0}}, "one-shot HSE06 against r²SCAN+rVV10": {"on_each_member's_sign": {"agree": 6, "disagree": 0}, "on_each_pair's_order": {"agree": 15, "disagree": 0}, "mean_difference": 0.733, "mean_absolute_difference_as_percent_of_the_mean_size": 12.2, "mean_absolute_difference_in_changes_between_members_as_percent_of_their_mean_size": 1.7}, "HSE06 against r²SCAN+rVV10": {"on_each_member's_sign": {"agree": 6, "disagree": 0}, "on_each_pair's_order": {"agree": 15, "disagree": 0}, "mean_difference": 0.613, "mean_absolute_difference_as_percent_of_the_mean_size": 10.2, "mean_absolute_difference_in_changes_between_members_as_percent_of_their_mean_size": 6.4}}}, {"quantity": "the energy of the change from the bare film, against free NH3 and H2O at 0 K, in eV for each (3 O replaced by 2 N)", "methods_and_checks": ["Single points, in VASP unless another code is named, on r²SCAN+rVV10 structures that the learned potential PET-MAD searched, at 0 K with static nuclei. One-shot HSE06 is HSE06's energy and levels on r²SCAN+rVV10's orbitals, without self-consistency. It hasn't been checked against measurements. A search with twice the effort, from another seed, found a lower form, by over 0.02 J/m², in 3 of 34 films with an ending or moved ions that keep their phase. The largest gain was 0.09 J/m², or 8% of their mean surface energy. The records give the forms so found, but a film with no such start may have missed as much."], "members": [{"member": "monoclinic (P2₁/c), (-101)", "r²SCAN+rVV10": 4.644, "r²SCAN": 4.468, "PBEsol": 4.034, "LDA": 4.568, "one-shot HSE06": 3.959, "HSE06": 3.965}, {"member": "monoclinic (P2₁/c), (011)", "r²SCAN+rVV10": 4.865, "r²SCAN": 4.761, "PBEsol": 4.264, "LDA": 4.699, "one-shot HSE06": 4.339, "HSE06": 4.345}, {"member": "monoclinic (P2₁/c), (110)", "r²SCAN+rVV10": 5.006, "r²SCAN": 4.889, "PBEsol": 4.443, "LDA": 4.964, "one-shot HSE06": 4.472, "HSE06": 4.481}, {"member": "polar orthorhombic (Pca2₁), (011)", "note": "Its faces have over 11 μC/cm² of uncancelled charge. The bare film that its change counts from is only metastable, 0.37 J/m² over one that has left the phase, in r²SCAN+rVV10.", "r²SCAN+rVV10": 4.214, "r²SCAN": 4.109, "PBEsol": 3.687, "LDA": 4.174, "one-shot HSE06": 3.667, "HSE06": 3.675}, {"member": "polar orthorhombic (Pca2₁), (101)", "note": "It has left its phase, as it was cut. The bare film that its change counts from is only metastable, 0.24 J/m² over one that has left the phase, in r²SCAN+rVV10.", "r²SCAN+rVV10": 4.083, "r²SCAN": 3.923, "PBEsol": 3.552, "LDA": 4.079, "one-shot HSE06": 3.459, "HSE06": 3.473}, {"member": "polar orthorhombic (Pca2₁), (110)", "r²SCAN+rVV10": 4.584, "r²SCAN": 4.471, "PBEsol": 4.02, "LDA": 4.492, "one-shot HSE06": 4.044, "HSE06": 4.053}, {"member": "tetragonal (P4₂/nmc), (112)", "note": "A film that we count as having left this phase is 0.08 J/m² lower in r²SCAN+rVV10. The bare film that its change counts from is only metastable, 0.11 J/m² over one that has left the phase, in r²SCAN+rVV10.", "r²SCAN+rVV10": 4.458, "r²SCAN": 4.381, "PBEsol": 3.879, "LDA": 4.232, "one-shot HSE06": 3.954, "HSE06": 3.964}], "agreement": {"margin": 0.03, "all methods": {"on_each_member's_sign": {"agree": 7, "disagree": 0}, "on_each_pair's_order": {"agree": 19, "disagree": 1, "too_close_to_tell": 1}}, "r²SCAN against r²SCAN+rVV10": {"on_each_member's_sign": {"agree": 7, "disagree": 0}, "on_each_pair's_order": {"agree": 20, "disagree": 0, "too_close_to_tell": 1}, "mean_difference": -0.122, "mean_absolute_difference_as_percent_of_the_mean_size": 2.7, "mean_absolute_difference_in_changes_between_members_as_percent_of_their_mean_size": 9.9}, "PBEsol against r²SCAN+rVV10": {"on_each_member's_sign": {"agree": 7, "disagree": 0}, "on_each_pair's_order": {"agree": 20, "disagree": 0, "too_close_to_tell": 1}, "mean_difference": -0.568, "mean_absolute_difference_as_percent_of_the_mean_size": 12.5, "mean_absolute_difference_in_changes_between_members_as_percent_of_their_mean_size": 9.5}, "LDA against r²SCAN+rVV10": {"on_each_member's_sign": {"agree": 7, "disagree": 0}, "on_each_pair's_order": {"agree": 21, "disagree": 0}, "mean_difference": -0.0923, "mean_absolute_difference_as_percent_of_the_mean_size": 2.0, "mean_absolute_difference_in_changes_between_members_as_percent_of_their_mean_size": 22.7}, "one-shot HSE06 against r²SCAN+rVV10": {"on_each_member's_sign": {"agree": 7, "disagree": 0}, "on_each_pair's_order": {"agree": 19, "disagree": 1, "too_close_to_tell": 1}, "mean_difference": -0.566, "mean_absolute_difference_as_percent_of_the_mean_size": 12.4, "mean_absolute_difference_in_changes_between_members_as_percent_of_their_mean_size": 17.7}, "HSE06 against r²SCAN+rVV10": {"on_each_member's_sign": {"agree": 7, "disagree": 0}, "on_each_pair's_order": {"agree": 19, "disagree": 1, "too_close_to_tell": 1}, "mean_difference": -0.557, "mean_absolute_difference_as_percent_of_the_mean_size": 12.2, "mean_absolute_difference_in_changes_between_members_as_percent_of_their_mean_size": 17.6}}}, {"quantity": "the mean surface stress, in N/m", "methods_and_checks": ["Single points, in VASP unless another code is named, on r²SCAN+rVV10 structures that the learned potential PET-MAD searched, at 0 K with static nuclei. One-shot HSE06 is HSE06's energy and levels on r²SCAN+rVV10's orbitals, without self-consistency. It hasn't been checked against measurements. A search with twice the effort, from another seed, found a lower form, by over 0.02 J/m², in 3 of 34 films with an ending or moved ions that keep their phase. The largest gain was 0.09 J/m², or 8% of their mean surface energy. The records give the forms so found, but a film with no such start may have missed as much."], "members": [{"member": "monoclinic (P2₁/c), (-101)", "r²SCAN+rVV10": -0.03}, {"member": "monoclinic (P2₁/c), (011)", "r²SCAN+rVV10": 0.36}, {"member": "monoclinic (P2₁/c), (110)", "r²SCAN+rVV10": 0.87}, {"member": "polar orthorhombic (Pca2₁), (011)", "note": "Its faces have over 11 μC/cm² of uncancelled charge. The bare film that its change counts from is only metastable, 0.37 J/m² over one that has left the phase, in r²SCAN+rVV10."}, {"member": "polar orthorhombic (Pca2₁), (101)", "note": "It has left its phase, as it was cut. The bare film that its change counts from is only metastable, 0.24 J/m² over one that has left the phase, in r²SCAN+rVV10."}, {"member": "polar orthorhombic (Pca2₁), (110)", "r²SCAN+rVV10": -0.16}, {"member": "tetragonal (P4₂/nmc), (100)", "note": "A film that we count as having left this phase is 0.07 J/m² lower in r²SCAN+rVV10.", "r²SCAN+rVV10": 0.87}, {"member": "tetragonal (P4₂/nmc), (112)", "note": "A film that we count as having left this phase is 0.08 J/m² lower in r²SCAN+rVV10. The bare film that its change counts from is only metastable, 0.11 J/m² over one that has left the phase, in r²SCAN+rVV10.", "r²SCAN+rVV10": 0.26}]}, {"quantity": "the vacuum's level beside the polarisation's negative face, over that beside its positive one, in eV", "methods_and_checks": ["Single points, in VASP unless another code is named, on r²SCAN+rVV10 structures that the learned potential PET-MAD searched, at 0 K with static nuclei. One-shot HSE06 is HSE06's energy and levels on r²SCAN+rVV10's orbitals, without self-consistency. It hasn't been checked against measurements. A search with twice the effort, from another seed, found a lower form, by over 0.02 J/m², in 3 of 34 films with an ending or moved ions that keep their phase. The largest gain was 0.09 J/m², or 8% of their mean surface energy. The records give the forms so found, but a film with no such start may have missed as much."], "members": [{"member": "polar orthorhombic (Pca2₁), (011)", "note": "Its faces have over 11 μC/cm² of uncancelled charge. The bare film that its change counts from is only metastable, 0.37 J/m² over one that has left the phase, in r²SCAN+rVV10.", "r²SCAN+rVV10": 0.56, "r²SCAN": 0.56, "PBEsol": 0.49, "LDA": 0.5}, {"member": "polar orthorhombic (Pca2₁), (101)", "note": "It has left its phase, as it was cut. The bare film that its change counts from is only metastable, 0.24 J/m² over one that has left the phase, in r²SCAN+rVV10.", "r²SCAN+rVV10": -0.01, "r²SCAN": -0.01, "PBEsol": -0.01, "LDA": -0.01}], "agreement": {"margin": 0.05, "all methods": {"on_each_member's_sign": {"agree": 1, "disagree": 0, "too_close_to_tell": 1}, "on_each_pair's_order": {"agree": 1, "disagree": 0}}, "r²SCAN against r²SCAN+rVV10": {"on_each_member's_sign": {"agree": 1, "disagree": 0, "too_close_to_tell": 1}, "on_each_pair's_order": {"agree": 1, "disagree": 0}, "mean_difference": 0.0, "mean_absolute_difference_as_percent_of_the_mean_size": 0.0, "mean_absolute_difference_in_changes_between_members_as_percent_of_their_mean_size": 0.0}, "PBEsol against r²SCAN+rVV10": {"on_each_member's_sign": {"agree": 1, "disagree": 0, "too_close_to_tell": 1}, "on_each_pair's_order": {"agree": 1, "disagree": 0}, "mean_difference": -0.035, "mean_absolute_difference_as_percent_of_the_mean_size": 12.3, "mean_absolute_difference_in_changes_between_members_as_percent_of_their_mean_size": 12.3}, "LDA against r²SCAN+rVV10": {"on_each_member's_sign": {"agree": 1, "disagree": 0, "too_close_to_tell": 1}, "on_each_pair's_order": {"agree": 1, "disagree": 0}, "mean_difference": -0.03, "mean_absolute_difference_as_percent_of_the_mean_size": 10.5, "mean_absolute_difference_in_changes_between_members_as_percent_of_their_mean_size": 10.5}}}, {"quantity": "the polar shift in the film's middle, as a percentage of the crystal's", "methods_and_checks": ["Single points, in VASP unless another code is named, on r²SCAN+rVV10 structures that the learned potential PET-MAD searched, at 0 K with static nuclei. One-shot HSE06 is HSE06's energy and levels on r²SCAN+rVV10's orbitals, without self-consistency. It hasn't been checked against measurements. A search with twice the effort, from another seed, found a lower form, by over 0.02 J/m², in 3 of 34 films with an ending or moved ions that keep their phase. The largest gain was 0.09 J/m², or 8% of their mean surface energy. The records give the forms so found, but a film with no such start may have missed as much."], "members": [{"member": "polar orthorhombic (Pca2₁), (011)", "note": "Its faces have over 11 μC/cm² of uncancelled charge. The bare film that its change counts from is only metastable, 0.37 J/m² over one that has left the phase, in r²SCAN+rVV10.", "r²SCAN+rVV10": 63.0}, {"member": "polar orthorhombic (Pca2₁), (101)", "note": "It has left its phase, as it was cut. The bare film that its change counts from is only metastable, 0.24 J/m² over one that has left the phase, in r²SCAN+rVV10."}, {"member": "polar orthorhombic (Pca2₁), (110)", "r²SCAN+rVV10": 81.0}]}]}